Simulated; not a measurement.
{"series": "A molecule breaks one of a surface atom's bonds (the etchant: F₂; the proton's relay: none; the surface: Si₀.₅Ge₀.₅(100)-(2×1), with one F on each dimer atom; the site: 6; the atom's end groups at first: F; the kind of bond: one to the solid; the earlier steps' gas: F₂)", "what_changes": "the number of earlier steps on that atom, and where an atom has unlike bonds the one that breaks", "about": "These values are gathered from the members' own records, and the series may have further members that aren't given here. A pair of members is compared in the methods that have both. The methods disagree on it if two put it in opposite orders, each by more than any stated margin, and it's otherwise too close to tell if one is within that margin. Signs are counted likewise. A percentage is null where the mean size is within the margin. Agreement between methods doesn't show that they're right.", "quantities": [{"quantity": "the reaction energy, in eV", "methods_and_checks": ["Plane-wave PAW DFT on slabs in VASP 6.6.1, with no zero-point terms. A learned potential proposed the structures, r²SCAN+rVV10 converged them, and any other method is a single point on those. Where 17 saddles from the same search were set against experiments, mostly for small molecules on silicon and metals, r²SCAN+rVV10's energy from the gas was off by 0.38 eV on average (70% of their mean size), and too low in 16. Against seven measured activation energies of eliminations from silanes, halodisilanes and germanes in the gas, r²SCAN+rVV10 with zero-point terms was off by 0.18 eV on average (8%), and missed our mark on the changes between like reactions (0.28 eV off, or about 100% of their mean size). On those molecules ωB97M-V (7%) and CCSD(T) (5%) met our marks. The highest step of one atom's removal didn't predict the measured activation energies of eight whole etches of Si and SiO₂, and missed our mark. Three of those, all by halogens or their atoms, had a stage for which no path to a stable product was found, and the other five were off by 0.8 eV on average (about 80%). These checks, and any counts of repeated searches, are from calculations in our DFT code, another code. The quickest 26 of 28 steps that were searched afresh in both codes had the same sort of outcome, though in one a search found only a part of the path. Their r²SCAN+rVV10 barriers and other energies differed by a mean 0.018 eV (under 2%), and by at most 0.05 eV but for two reaction energies (0.13 and 0.28 eV), whose searches probably found different products. The other 2 weren't compared. RPBE has no dispersion term, so can put a state that dispersion binds, as it does a large adsorbed molecule, far too high. The methods' agreement is therefore also counted without it."], "members": [{"member": "0, (*GeF)(*Si)₂SiF, bond to *GeF (a dimer bond)", "note": "Its own record lists a doubt. A search for the etchant's first reaction there has a record of its own.", "r²SCAN+rVV10": -7.74, "HSE06-D3(BJ)": -7.46, "rev-vdW-DF2": -7.26, "RPBE": -6.58}, {"member": "0, (*GeF)(*Si)₂SiF, bond to *Si (a back bond)", "note": "Its own record lists a doubt.", "r²SCAN+rVV10": -7.37, "HSE06-D3(BJ)": -7.03, "rev-vdW-DF2": -6.95, "RPBE": -6.3}, {"member": "1, (*Si)₂SiF₂, bond to *Si (a back bond)", "note": "Its own record lists a doubt. A search for the etchant's first reaction there has a record of its own. It's to the lowest product found. The first search's product gives -7.71 eV in r²SCAN+rVV10.", "r²SCAN+rVV10": -7.85, "HSE06-D3(BJ)": -7.51, "rev-vdW-DF2": -7.34, "RPBE": -6.72}, {"member": "2, (*Si)SiF₃, bond to *Si (a back bond)", "note": "Its own record lists a doubt. A search for the etchant's first reaction there has a record of its own. Earlier steps left its group in a pit, and the value includes the relief of any strain there.", "r²SCAN+rVV10": -7.79, "HSE06-D3(BJ)": -7.65, "rev-vdW-DF2": -7.43, "RPBE": -7.89}], "agreement": {"margin": 0.03, "all methods but RPBE": {"on_each_member's_sign": {"agree": 4, "disagree": 0}, "on_each_pair's_order": {"agree": 5, "disagree": 1}}, "all methods": {"on_each_member's_sign": {"agree": 4, "disagree": 0}, "on_each_pair's_order": {"agree": 5, "disagree": 1}}, "HSE06-D3(BJ) against r²SCAN+rVV10": {"on_each_member's_sign": {"agree": 4, "disagree": 0}, "on_each_pair's_order": {"agree": 5, "disagree": 1}, "mean_difference": 0.275, "mean_absolute_difference_as_percent_of_the_mean_size": 3.6, "mean_absolute_difference_in_changes_between_members_as_percent_of_their_mean_size": 44.3}, "rev-vdW-DF2 against r²SCAN+rVV10": {"on_each_member's_sign": {"agree": 4, "disagree": 0}, "on_each_pair's_order": {"agree": 5, "disagree": 1}, "mean_difference": 0.443, "mean_absolute_difference_as_percent_of_the_mean_size": 5.8, "mean_absolute_difference_in_changes_between_members_as_percent_of_their_mean_size": 34.2}, "RPBE against r²SCAN+rVV10": {"on_each_member's_sign": {"agree": 4, "disagree": 0}, "on_each_pair's_order": {"agree": 5, "disagree": 1}, "mean_difference": 0.815, "mean_absolute_difference_as_percent_of_the_mean_size": 11.3, "mean_absolute_difference_in_changes_between_members_as_percent_of_their_mean_size": 257.7}}}, {"quantity": "the adsorption energy, in eV", "methods_and_checks": ["Plane-wave PAW DFT on slabs in VASP 6.6.1, with no zero-point terms. A learned potential proposed the structures, r²SCAN+rVV10 converged them, and any other method is a single point on those. Where 17 saddles from the same search were set against experiments, mostly for small molecules on silicon and metals, r²SCAN+rVV10's energy from the gas was off by 0.38 eV on average (70% of their mean size), and too low in 16. Against seven measured activation energies of eliminations from silanes, halodisilanes and germanes in the gas, r²SCAN+rVV10 with zero-point terms was off by 0.18 eV on average (8%), and missed our mark on the changes between like reactions (0.28 eV off, or about 100% of their mean size). On those molecules ωB97M-V (7%) and CCSD(T) (5%) met our marks. The highest step of one atom's removal didn't predict the measured activation energies of eight whole etches of Si and SiO₂, and missed our mark. Three of those, all by halogens or their atoms, had a stage for which no path to a stable product was found, and the other five were off by 0.8 eV on average (about 80%). These checks, and any counts of repeated searches, are from calculations in our DFT code, another code. The quickest 26 of 28 steps that were searched afresh in both codes had the same sort of outcome, though in one a search found only a part of the path. Their r²SCAN+rVV10 barriers and other energies differed by a mean 0.018 eV (under 2%), and by at most 0.05 eV but for two reaction energies (0.13 and 0.28 eV), whose searches probably found different products. The other 2 weren't compared. RPBE has no dispersion term, so can put a state that dispersion binds, as it does a large adsorbed molecule, far too high. The methods' agreement is therefore also counted without it."], "members": [{"member": "1, (*Si)₂SiF₂, bond to *Si (a back bond)", "note": "Its own record lists a doubt. A search for the etchant's first reaction there has a record of its own.", "r²SCAN+rVV10": -0.23, "HSE06-D3(BJ)": -0.01, "rev-vdW-DF2": -0.14, "RPBE": 0.21}, {"member": "2, (*Si)SiF₃, bond to *Si (a back bond)", "note": "Its own record lists a doubt. A search for the etchant's first reaction there has a record of its own. Earlier steps left its group in a pit, and the value includes the relief of any strain there.", "r²SCAN+rVV10": -0.22, "HSE06-D3(BJ)": 0.0, "rev-vdW-DF2": -0.14, "RPBE": 0.22}], "agreement": {"margin": 0.03, "all methods but RPBE": {"on_each_member's_sign": {"agree": 0, "disagree": 0, "too_close_to_tell": 2}, "on_each_pair's_order": {"agree": 0, "disagree": 0, "too_close_to_tell": 1}}, "all methods": {"on_each_member's_sign": {"agree": 0, "disagree": 2}, "on_each_pair's_order": {"agree": 0, "disagree": 0, "too_close_to_tell": 1}}, "HSE06-D3(BJ) against r²SCAN+rVV10": {"on_each_member's_sign": {"agree": 0, "disagree": 0, "too_close_to_tell": 2}, "on_each_pair's_order": {"agree": 0, "disagree": 0, "too_close_to_tell": 1}, "mean_difference": 0.22, "mean_absolute_difference_as_percent_of_the_mean_size": 97.8, "mean_absolute_difference_in_changes_between_members_as_percent_of_their_mean_size": null}, "rev-vdW-DF2 against r²SCAN+rVV10": {"on_each_member's_sign": {"agree": 2, "disagree": 0}, "on_each_pair's_order": {"agree": 0, "disagree": 0, "too_close_to_tell": 1}, "mean_difference": 0.085, "mean_absolute_difference_as_percent_of_the_mean_size": 37.8, "mean_absolute_difference_in_changes_between_members_as_percent_of_their_mean_size": null}, "RPBE against r²SCAN+rVV10": {"on_each_member's_sign": {"agree": 0, "disagree": 2}, "on_each_pair's_order": {"agree": 0, "disagree": 0, "too_close_to_tell": 1}, "mean_difference": 0.44, "mean_absolute_difference_as_percent_of_the_mean_size": 195.6, "mean_absolute_difference_in_changes_between_members_as_percent_of_their_mean_size": null}}}]}